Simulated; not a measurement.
{"formula": "Hf3Co8Ni", "space_group": "R3m", "property": "electric field gradients and quadrupole couplings", "method": {"name": "r²SCAN", "program": "our DFT code", "known_error": "In our tests on 74 crystals, none a known magnet or with a U, 83 quadrupole couplings lay typically 10% from the measured ones, but small ones can be far off, and in four salts with nearly degenerate d orbitals Fe's Mössbauer splittings were mostly 1.6 to 3 times too large."}, "notes": ["The gradients are for atoms at rest. Vzz is the tensor's principal value of largest size. A coupling is the size of eQVzz/h, for the isotope's tabulated quadrupole moment Q (Stone, IAEA, INDC(NDS)-0833, 2021). A site's number counts its element's sites in the structure's order.", "Spin–orbit coupling is left out, which can move the gradients at and beside Hf. In our tests it moved some heavy elements' by next to nothing, and Bi's in Bi₂Se₃ by over half.", "The gradient at Ni is less sure than the known error says. In our repeats of gradients over 0.3 × 10²¹ V/m² that passed our other checks, our DFT code's and VASP's sizes differed by over a quarter at 17 of 48 sites of Ni and 12 of 44 of Ir, against 4% of all others.", "The gradients are those of the magnetic state, whose order, uneven filling of the orbitals or slight distortion can give a site a gradient or an asymmetry that the structure's symmetry forbids. Where it makes a site's atoms differ, the largest is given. An NQR line leaves out the hyperfine field of that order, which would split it.", "The remaining notes are on the crystal's structure and ground state.", "r²SCAN puts the magnetic metals Cr, Fe and Co too low in energy beside many of their compounds, so one that has been made can seem unstable, most of all where that element is among its competing phases.", "r²SCAN can give a metal moments that are too large, or that the real one lacks, and can choose the wrong order."], "caution": "Some of these results are doubtful; see the notes after them.", "structure": {"cell": {"a": 4.813, "c": 23.417}, "sites": [["Hf", "3a", 0, 0, 0], ["Hf", "3a", 0, 0, 0.1301], ["Hf", "3a", 0, 0, 0.5165], ["Co", "3a", 0, 0, 0.3196], ["Co", "3a", 0, 0, 0.8185], ["Co", "9b", 0.1672, 0.8328, 0.4012], ["Co", "9b", 0.1694, 0.8306, 0.903], ["Ni", "3a", 0, 0, 0.6352]], "relaxed_in": "r²SCAN", "starting_structure": "a calculated one from the Alexandria database"}, "values": {"sites": {"Hf1": {"Vzz_1e21_V_per_m2": 1.77, "asymmetry": 0.0, "isotope": "177Hf", "quadrupole_coupling_size_MHz": 145, "highest_NQR_line_MHz": 31.0}, "Hf2": {"Vzz_1e21_V_per_m2": -3.14, "asymmetry": 0.0, "isotope": "177Hf", "quadrupole_coupling_size_MHz": 256, "highest_NQR_line_MHz": 54.8}, "Hf3": {"Vzz_1e21_V_per_m2": 4.62, "asymmetry": 0.0, "isotope": "177Hf", "quadrupole_coupling_size_MHz": 377, "highest_NQR_line_MHz": 80.7}, "Co1": {"Vzz_1e21_V_per_m2": -1.58, "asymmetry": 0.0, "Vzz_axis": "along c", "isotope": "59Co", "quadrupole_coupling_size_MHz": 16.0, "highest_NQR_line_MHz": 3.43}, "Co2": {"Vzz_1e21_V_per_m2": -4.46, "asymmetry": 0.0, "Vzz_axis": "along c", "isotope": "59Co", "quadrupole_coupling_size_MHz": 45.2, "highest_NQR_line_MHz": 9.7}, "Co3": {"Vzz_1e21_V_per_m2": 3.5, "asymmetry": 0.76, "Vzz_axis": "at 58° to its shortest bond (to Co)", "isotope": "59Co", "quadrupole_coupling_size_MHz": 35.5, "highest_NQR_line_MHz": 7.15}, "Co4": {"Vzz_1e21_V_per_m2": -4.04, "asymmetry": 0.33, "Vzz_axis": "at 30° to its shortest bond (to Co)", "isotope": "59Co", "quadrupole_coupling_size_MHz": 41.0, "highest_NQR_line_MHz": 8.7}, "Ni": {"Vzz_1e21_V_per_m2": -0.29, "asymmetry": 0.0, "isotope": "61Ni", "quadrupole_coupling_size_MHz": 1.12, "highest_NQR_line_MHz": 0.559}}}, "ground_state": {"method": "r²SCAN", "program": "our DFT code", "energy_above_hull_meV_per_atom": 57, "magnetic_order": "ferromagnetic"}, "notes_on_the_results": {"notes": ["By Löwdin's projections, Co2's d orbitals hold 7.77 electrons, and dxy + dx²−y² − (dxz + dyz)/2 − dz² is +0.02, with z along the axis of Vzz; Co3's d orbitals hold 7.78 electrons, and dxy + dx²−y² − (dxz + dyz)/2 − dz² is +0.04, with z along the axis of Vzz; Co4's d orbitals hold 7.79 electrons, and dxy + dx²−y² − (dxz + dyz)/2 − dz² is +0.01, with z along the axis of Vzz. These counts move charge from anions to cations, so they compare only between sites with like neighbours, and to about 0.03 electron. A positive imbalance makes Vzz more positive, but uneven p orbitals, which aren't counted, often outweigh it.", "At Hf1, Hf2, Hf3 and Ni, a coarser mesh of k-points may change the gradient by up to a quarter, or by 0.04 × 10²¹ V/m² where it is small."]}, "run_times": {"this_property": ["Our DFT code, r²SCAN single point with electric field gradients, 2 runs (12 atoms, spin-polarised): 76 s (700 k-points) and 3.2 min (1,323 k-points) on 16 vCPUs (AMD EPYC).", "Our DFT code, r²SCAN single point (12 atoms, 784 k-points, spin-polarised): 1.9 min on 16 vCPUs (AMD EPYC).", "Together these used 1.7 vCPU-hours."]}}